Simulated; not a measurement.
{"formula": "HgCdO2", "space_group": "C2/m", "property": "point defect", "of": {"defect": "Dy on Hg's site"}, "method": {"name": "HSE06 supercell at one k-point, with the atoms relaxed from where r²SCAN left them after a search in PBEsol, and corrected for its size, with the 4f electrons of Dy held in the core, as many as Dy³⁺ has", "program": "VASP 6.6.1, with our DFT code for the band gap and the permittivities, and pydefect 0.10.1 for the correction", "known_error": "This sort of defect wasn't checked systematically, but donors' levels deeper than 0.1 eV were 0.3 eV from measured ones on average, and anion vacancies' 0.5 eV; any level at which the 4f shell of Dy gains or loses an electron is missing, and so is any charge that needs one; those tests had no relaxation in the hybrid."}, "notes": ["Charges from +1 to −1 were calculated, in a supercell of 64 atoms whose images lie 10.5 Å apart. There, at one mean-value k-point, away from Γ, VASP relaxed twelve defect structures with PBEsol, and then, with r²SCAN, the best at each charge that the defect held. A relaxation stops, often at its first step in the second functional, once it is predicted to gain under 4 meV more in the first or 8 meV in the second, and that gain is counted. One that runs out of steps may have up to 50 meV left. The size correction (after Kumagai and Oba) uses a static permittivity of 7.7 to 10.9 by axis.", "Only the nearest neighbours are listed, so longer bonds may be left out.", "A shallow level's depth isn't the hybrid's own, since the model takes its mass and permittivity from the study in r²SCAN.", "The remaining notes are on the crystal's structure and ground state.", "The gap of an oxide of Zn, Cd, In or tetravalent Sn in r²SCAN is often half the real one."], "caution": "Some of these results are doubtful; see the notes after them.", "values": {"host_band_gap_eV": 1.98, "stable_charges": [1, 0], "transition_levels": [{"charges": "+1/0", "above_valence_band_eV": 1.91, "below_conduction_band_eV": 0.07, "kind": "shallow donor"}]}, "structure": {"cell": {"a": 6.036, "b": 3.473, "c": 6.241, "beta": 99.71}, "sites": [["Hg", "2a", 0, 0, 0], ["Cd", "2d", 0, 0.5, 0.5], ["O", "4i", 0.1336, 0, 0.3123]], "relaxed_in": "r²SCAN", "starting_structure": "a calculated one from the Materials Project"}, "ground_state": {"method": "r²SCAN", "program": "our DFT code", "energy_above_hull_meV_per_atom": 0, "magnetic_order": "none"}, "notes_on_the_results": {"notes": ["The perfect crystal gains by a distortion that a defect or a carrier set off in the larger supercell, so it is probably unstable at 0 K, and these numbers are for the undistorted form.", "VASP then relaxed the perfect cell and four of the defect's structures in HSE06, on the same lattice. The perfect cell's atoms moved by up to 0.01 Å, which gained 0.06 eV, and the defect's structures were given the same moves beforehand. The valence-band top is the perfect cell's highest level, moved by r²SCAN's step from its k-point to the true top. The gap of 1.98 eV is HSE06's by our DFT code on r²SCAN's structure, plus the 0.05 eV by which relaxing widened it at the cell's k-point. These values leave out spin–orbit coupling, which widens the ground state's gap by 0.04 eV.", "With r²SCAN, VASP also ran the states that are stable or nearly so in a larger supercell, of 128 atoms whose images lie 13.9 Å apart, but at a charge of +1, a distortion arises there by which the perfect crystal itself gains 0.09 eV. In that cell the formation energy differs from the first cell's by roughly −0.8 eV at a charge of +1. That includes the effect of the cell's size, and where a state distorts the crystal, it is counted from the perfect crystal with that distortion. All these states keep the first cell's energies, which are less sure than usual, and the undistorted crystal is probably unstable at 0 K.", "As the Fermi level rises through the gap, the defect's charge goes from +1 to 0. (+1/0) is shallow: no deeper state of its electron was found, and a hydrogen-like model with a calculated band mass of 0.38 free-electron masses binds it by roughly 0.069 eV. No negative state was found to be stable in the gap (though the crossing (+1/−1) lies only 0.18 eV inside the conduction band).", "Counting from the valence-band top, the study from r²SCAN's energies, in HSE06's gap of 1.93 eV on r²SCAN's structure, has (+1/0) shallow, about 0.069 eV from the conduction-band bottom by a hydrogen-like model.", "At a charge of +1, it has 4 O at 2.03 to 2.27 Å, where Hg had 2 O at 1.97 Å, and lies 1.1 Å off the site.", "At a charge of −1 it can rearrange, but the best such structure that was found misses being stable by 0.43 eV where it comes nearest: it has 5 O at 2.13 to 2.45 Å, where Hg had 2 O at 1.97 Å, and lies 0.9 Å off the site, and 3 O atoms have moved 0.9 to 1.1 Å towards the defect's site.", "The defect's own relaxation in HSE06 gained 0.02 eV at +1, 0.02 eV at 0 and 0.04 eV at −1.", "The 4f electrons of Dy are held in the core, so any band edge, level or trapping that they would bring is left out. At a charge of −1 the extra electrons spread widely from each of the search's usual starting structures that settled in PBEsol, whose conduction band lies too low. So three distorted starting structures were relaxed again at a k-point where that band lies 1.05 eV higher. None gave a settled structure with those electrons localised in the gap. A DX centre isn't ruled out.", "These further numbers aren't settled. Another state at a charge of 0 isn't counted, since some of the charge is in a band. If it is counted, then by HSE06's own states, at +1, 0 and −1, (+1/0) lies 0.18 eV inside the conduction band. The energy of so spread an electron depends on the cell. At its one k-point, the perfect crystal's lowest empty level lies 0.54 eV above the conduction-band bottom, and the electron gains up to 0.13 eV by exchange with itself."]}, "run_times": {"this_property": ["Our DFT code, r²SCAN single point (4 atoms, 147 k-points): 7 s on 4 vCPUs (AMD EPYC).", "Our DFT code, HSE06 single point (4 atoms, 256 k-points): 23 s on 16 vCPUs (AMD EPYC).", "Our DFT code, r²SCAN single point with band energies (4 atoms, 288 k-points, bands at 4 k-points): 6 s on 4 vCPUs (AMD EPYC).", "Our DFT code, r²SCAN DFPT Γ-point phonons, permittivity and Born charges with their ground state (4 atoms, 324 k-points, further k-points of its own for the field's response): 33 s on 16 vCPUs (Intel Xeon).", "pydefect, finite-size charge corrections, 13 runs: 2 to 3 s each on 4 vCPUs, summing to 34 s.", "Its runs, timed or not, include those on the perfect crystal, and the semilocal search for the defect's structures."]}}